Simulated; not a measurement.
{"formula": "BaAu2Al3", "space_group": "Cmcm", "property": "plasma frequency and Fermi velocity", "method": {"name": "r²SCAN", "program": "The DFT code and BoltzTraP2 26.3.1", "known_error": "In our tests on 28 metals, its plasma frequencies missed the measured ones by 13% in the median and were mostly too high, most of all in the magnets Fe and FeSn, at 1.7 and 2.6 times the measured."}, "notes": ["BoltzTraP2 interpolated the bands from 336 irreducible k-points. The sums over the Fermi surface are at 300 K, without spin–orbit coupling. The plasma frequency is Drude's, unscreened. All electrons are taken to have one mean free path λ, which isn't calculated. Correlations that make electrons heavier are left out."], "structure": {"cell": {"a": 10.957, "b": 8.372, "c": 5.621}, "sites": [["Ba", "4c", 0, 0.1569, 0.25], ["Au", "8e", 0.2982, 0, 0], ["Al", "4c", 0, 0.5807, 0.25], ["Al", "8g", 0.1933, 0.7758, 0.25]], "relaxed_in": "r²SCAN", "starting_structure": "a calculated one from the Alexandria database"}, "values": {"plasma_frequency_eV": 2.99, "rms_fermi_velocity_1e5_m_per_s": 6.11, "resistivity_times_mean_free_path_1e-16_ohm_m2": 35.5, "lowest_plasma_frequency_eV": 2.19, "highest_plasma_frequency_eV": 3.43, "resistivity_times_mean_free_path_along_best_axis_1e-16_ohm_m2": 27.0, "resistivity_times_mean_free_path_along_worst_axis_1e-16_ohm_m2": 61.0}, "ground_state": {"method": "r²SCAN", "program": "dft", "energy_above_hull_meV_per_atom": 86, "magnetic_order": "none"}, "notes_on_the_results": {"notes": ["The plasma frequency is 3.43 eV along b, 3.21 along c and 2.19 along a, with a root mean square of 2.99. On their own k-mesh, these sums have 0.20 states per eV and atom at the Fermi level.", "The resistivity times λ is 27.0 × 10⁻¹⁶ Ω m² along b, 32.2 along c and 61.0 along a, with a harmonic mean of 35.5."]}, "run_times": {"this_property": ["r²SCAN single point with band energies, 5 runs (12 atoms, 192 k-points): from 7 s (bands at 58 k-points) to 41 s (bands at 320 k-points) on 16 vCPUs (Intel Xeon), summing to 99 s.", "BoltzTraP2, band interpolation and Boltzmann transport, 3 runs (12 atoms): from 4 s (7 bands, 144 irreducible k-points) to 6 s (5 bands, 336 irreducible k-points) on 4 vCPUs (AMD EPYC), summing to 16 s.", "Together these used 27 vCPU-minutes."]}}